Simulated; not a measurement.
{"formula": "CuAu3Al", "space_group": "C2/m", "property": "plasma frequency and Fermi velocity", "method": {"name": "r²SCAN", "program": "The DFT code and BoltzTraP2 26.3.1", "known_error": "In our tests on 28 metals, its plasma frequencies missed the measured ones by 13% in the median and were mostly too high, most of all in the magnets Fe and FeSn, at 1.7 and 2.6 times the measured."}, "notes": ["BoltzTraP2 interpolated the bands from 15844 irreducible k-points. The sums over the Fermi surface are at 300 K, without spin–orbit coupling. The plasma frequency is Drude's, unscreened. All electrons are taken to have one mean free path λ, which isn't calculated. Correlations that make electrons heavier are left out."], "values": {"plasma_frequency_eV": 6.99, "rms_fermi_velocity_1e5_m_per_s": 10.2, "resistivity_times_mean_free_path_1e-16_ohm_m2": 10.7, "lowest_plasma_frequency_eV": 6.54, "highest_plasma_frequency_eV": 7.56, "resistivity_times_mean_free_path_along_best_axis_1e-16_ohm_m2": 9.74, "resistivity_times_mean_free_path_along_worst_axis_1e-16_ohm_m2": 11.7}, "structure": {"cell": {"a": 13.937, "b": 4.246, "c": 5.485, "beta": 98.03}, "sites": [["Cu", "4i", 0.2113, 0, 0.1703], ["Au", "4i", 0.0288, 0, 0.2593], ["Au", "4i", 0.1807, 0, 0.6773], ["Au", "4i", 0.3962, 0, 0.0591], ["Al", "4i", 0.3633, 0, 0.5804]], "relaxed_in": "r²SCAN", "starting_structure": "a calculated one from the Alexandria database"}, "ground_state": {"method": "r²SCAN", "program": "dft", "energy_above_hull_meV_per_atom": 37, "magnetic_order": "none"}, "notes_on_the_results": {"notes": ["The plasma frequency is 7.56 eV along b, 6.83 normal to the ab plane and 6.54 along a, with a root mean square of 6.99. On their own k-mesh, these sums have 0.29 states per eV and atom at the Fermi level.", "The resistivity times λ is 9.74 × 10⁻¹⁶ Ω m² along b, 10.9 at 15° from c and 11.7 at 15° from the normal to the bc plane, with a harmonic mean of 10.7.", "The remaining notes are on the crystal's structure and ground state.", "The crystal's relaxation began in space group P-1 with 10 atoms in the primitive cell, and ended within 0.03 Å of the higher symmetry of space group C2/m.", "Another structure of this formula, one from Alexandria in space group Cmcm, lies 37 meV per atom below the crystal."]}, "run_times": {"this_property": ["r²SCAN single point with band energies, 30 runs (10 atoms, 315 k-points): from 14 s (bands at 266 k-points) to 58 s (bands at 991 k-points) on 16 vCPUs, summing to 13 min.", "BoltzTraP2, band interpolation and Boltzmann transport, 3 runs (10 atoms, 6 bands): from 13 s (266 irreducible k-points) to 21 s (1,783 irreducible k-points) on 4 vCPUs (AMD EPYC), summing to 47 s.", "BoltzTraP2, band interpolation and Boltzmann transport, 2 runs (10 atoms, 6 bands): 62 s (5,602 irreducible k-points) and 14 min (15,844 irreducible k-points) on 32 vCPUs.", "Together these used 11 vCPU-hours."]}}